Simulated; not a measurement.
{"material": "amorphous SiO₂/largely crystalline HfO₂ with an oxide layer of 75% Pr and 25% Zr", "family": "dipole layers between amorphous silica and largely crystalline hafnia", "design": {"dopant": "Zr", "codopant": "Pr", "share": 75}, "added_cations_1e14_per_cm2": {"Pr": 5.44, "Zr": 1.81}, "method": "Learned potentials made this structure. NEP89 quenched the two films, and PET-MAD relaxed them, and then, with every mass set to 25 u, melted the middle of the stack at 5000 K, held it at 3200 K for 4.5 ps, cooled it to 1400 K in 9 ps and then to 100 K, and relaxed it. r²SCAN in our DFT code at 500 eV (PAW, Γ point, dipole correction) then relaxed it for up to 12 steps, towards 0.12 eV/Å. Atoms tagged 0 stayed where the potentials put them, and those tagged 2 moved as one body. The undoped stacks' and crystalline oxides' values were calculated beforehand in our DFT code, with the same PAW files. A threshold shift is the vacuum step of a blank, which is the same stack with a layer of HfO₂, less this stack's. The learned potential is poor for open 4f shells, so it melted La in place of Pr, and only the DFT relaxation tells the two apart. There Pr is trivalent, with its 4f electrons held in the core, so their levels are left out of the gap.", "check_against_measurements": "This method missed its check: for six elements, differences between mean shifts were 0.32 V off, where 0.25 was allowed and predicting no change gives 0.44. That supports a large change's direction, and not its size. The other quantities are unchecked. No measured shift was compared for Pr. No measured shift was compared for Zr.", "limits": "There is no silicon channel, gate metal or fixed charge, and the layer was put at the interface by hand. The potentials have no explicit long-range electrostatics. PET-MAD's energies favour large dipoles more than r²SCAN's do, so it probably exaggerates differences between layers. The slab's free faces can set its gap. The melt's height is fixed by an assumed volume for each oxide, which the added thickness mostly repeats.", "note": "This is one small glass. Its step scatters from glass to glass by 0.6 to 1.2 V, depending on the layer, so only the mean of many is a prediction. A state's shares are as our DFT code divides it among the atoms, and another division would give other shares.", "caution": "Some of these results are doubtful; see the notes after them.", "zero_of_the_shifts": "The blank only adds HfO₂ to HfO₂, which should shift nothing, yet its vacuum step lies 0.26 ± 0.05 V from that of the stack with no layer, for an unknown cause. So the zero of these shifts is unsure by about that much, and those from the blank were mostly more negative than the measured ones.", "threshold_shift_of_all_cells_V": {"mean": -0.411, "standard_error": 0.062, "cells": 128, "mean_from_the_stack_with_no_layer": -0.146}, "r2SCAN": {"vacuum_step_hafnia_less_silica_eV": -0.725, "slab_gap_eV": 4.434, "highest_filled_state_shares": {"O": 0.95, "Si": 0.02, "Hf": 0.01, "Pr": 0.02, "Zr": 0.0}, "lowest_empty_state_shares": {"O": 0.41, "Si": 0.0, "Hf": 0.57, "Pr": 0.01, "Zr": 0.01}, "threshold_shift_V": -0.009, "largest_force_left_eV_per_angstrom": 0.395, "dopants": {"Pr": {"effective_coordination_number": 5.24, "oxygen_bond_angstrom": 2.4, "share_of_its_oxygens_on_Si": 0.4, "share_of_its_oxygens_on_Hf": 0.56}, "Zr": {"effective_coordination_number": 5.54, "oxygen_bond_angstrom": 2.082, "share_of_its_oxygens_on_Si": 0.5, "share_of_its_oxygens_on_Hf": 0.67}}, "Si_O_Si_bridges": 42, "oxygens_on_one_Si": 12, "O_O_bonds": 0}, "structure_from_the_learned_potentials": {"cell_angstrom": [10.5, 10.5, 30.0], "elements": "O O Si O O O O O O O Si O O O Si Si O O Si Si O O Si Si O O Si O Si Si O Si Si Si Si Si O Si Si O Si O Si O O O O O Si O O O O O O Si O O O O O O O Si O O Si O O O O O O Hf Hf Hf O O O Hf O O O O O Hf O O O Hf Hf Hf O O O Hf O O O O O Hf O O O O O O O Hf O O O O Hf O Hf O O Hf Hf O O O Hf O O O O O Hf O Hf Hf Hf Hf O Hf O O O Hf O Hf Pr O O O O O O Pr Zr Pr O O O O Zr Pr Pr O Pr O O", "tags": "101000101101001011110110100000111000111111111010111100001000001000010111221122212111221111121222212112122121221211111212211122222221111211122221111111111111111111111", "positions_angstrom": [[8.434, 8.791, 10.313], [10.096, 2.97, 6.389], [1.164, 9.709, 11.595], [10.276, 7.886, 8.512], [8.275, 9.634, 7.869], [0.673, 5.413, 7.631], [8.221, 4.387, 10.785], [6.567, 9.819, 5.724], [1.178, 6.256, 10.092], [0.988, 0.552, 12.459], [7.968, 6.648, 6.738], [5.969, 6.479, 13.839], [10.433, 0.871, 7.934], [6.603, 4.826, 8.73], [6.379, 7.092, 12.453], [10.237, 1.318, 6.379], [10.222, 1.808, 18.514], [3.601, 4.894, 14.813], [8.004, 1.32, 11.95], [2.304, 5.48, 11.008], [8.426, 7.992, 5.882], [3.76, 2.055, 11.402], [5.215, 2.437, 12.057], [3.906, 7.888, 8.288], [3.51, 6.552, 11.233], [9.047, 0.356, 5.754], [1.273, 0.52, 8.764], [5.052, 3.951, 6.908], [8.095, 9.594, 6.256], [8.754, 8.41, 8.821], [5.732, 3.758, 11.244], [3.837, 8.117, 11.249], [3.153, 2.656, 10.014], [2.573, 0.771, 6.225], [4.541, 2.48, 7.359], [5.128, 10.182, 6.389], [2.624, 9.019, 11.874], [2.128, 4.818, 14.132], [8.807, 8.84, 11.854], [7.877, 7.797, 12.664], [6.711, 4.789, 10.397], [5.235, 8.331, 12.122], [6.785, 10.139, 16.822], [2.812, 4.222, 10.127], [1.569, 3.258, 14.416], [2.347, 10.496, 7.66], [8.674, 2.14, 13.163], [4.578, 6.407, 8.139], [9.35, 3.284, 10.37], [0.041, 3.23, 11.457], [6.427, 6.245, 11.07], [8.613, 1.791, 10.519], [7.896, 7.128, 8.307], [5.435, 1.147, 7.071], [3.135, 2.264, 6.563], [9.962, 4.317, 7.351], [6.372, 1.266, 11.818], [4.354, 2.448, 8.966], [2.32, 7.533, 8.049], [6.473, 6.124, 6.381], [8.878, 5.3, 6.628], [1.109, 0.936, 5.544], [4.106, 8.585, 9.733], [0.96, 6.769, 8.524], [9.624, 3.639, 8.798], [4.681, 8.892, 7.274], [5.628, 5.337, 7.532], [1.856, 1.844, 9.504], [3.78, 10.468, 5.465], [10.415, 8.714, 12.078], [4.12, 9.328, 18.961], [1.004, 9.971, 9.986], [5.724, 5.706, 22.524], [6.979, 2.204, 24.106], [0.462, 2.079, 20.429], [6.007, 2.337, 20.344], [8.447, 5.708, 22.711], [5.725, 2.205, 22.524], [5.687, 0.456, 24.48], [8.461, 7.463, 18.794], [5.685, 7.461, 24.48], [6.957, 6.163, 18.351], [3.815, 9.284, 15.121], [0.972, 8.655, 15.778], [0.432, 3.957, 24.472], [9.564, 7.457, 22.999], [8.297, 0.298, 16.895], [7.025, 7.668, 20.377], [9.695, 7.442, 20.827], [3.252, 0.733, 19.234], [0.546, 9.09, 20.327], [6.981, 9.203, 24.106], [7.031, 0.412, 20.556], [3.2, 2.208, 22.72], [5.728, 9.202, 22.522], [9.562, 3.957, 22.998], [0.433, 0.456, 24.473], [4.527, 7.502, 20.837], [8.449, 9.206, 22.712], [7.299, 2.111, 18.738], [6.79, 9.485, 18.359], [4.311, 7.46, 23.01], [9.712, 0.492, 20.849], [8.129, 7.455, 24.529], [2.874, 3.957, 24.532], [4.479, 5.764, 18.873], [5.686, 3.959, 24.481], [4.512, 3.973, 20.832], [8.126, 3.957, 24.524], [1.724, 9.206, 24.106], [1.586, 8.627, 18.573], [0.432, 7.457, 24.473], [9.657, 5.838, 18.836], [10.14, 3.912, 20.825], [3.389, 4.025, 19.004], [3.216, 7.301, 17.128], [0.767, 2.4, 16.739], [0.475, 5.701, 22.516], [2.005, 4.974, 12.498], [1.725, 5.704, 24.104], [6.981, 5.707, 24.105], [9.516, 9.236, 18.972], [2.249, 2.617, 19.846], [1.705, 0.266, 20.4], [9.562, 0.458, 23.0], [3.197, 9.209, 22.72], [2.873, 0.457, 24.535], [3.198, 5.708, 22.718], [0.472, 2.205, 22.518], [8.128, 0.455, 24.527], [4.313, 0.458, 23.011], [4.604, 2.295, 18.769], [5.97, 5.843, 20.276], [3.133, 7.396, 19.263], [5.77, 9.292, 20.334], [4.314, 3.959, 23.009], [1.743, 7.44, 20.766], [2.577, 9.204, 16.659], [4.544, 0.562, 20.858], [0.474, 9.202, 22.518], [8.445, 2.206, 22.712], [1.726, 2.206, 24.104], [2.872, 7.457, 24.533], [0.396, 5.804, 20.442], [0.662, 6.288, 16.823], [2.426, 0.683, 17.336], [0.092, 1.258, 15.223], [5.003, 2.228, 13.642], [10.12, 3.955, 16.691], [7.018, 4.136, 20.249], [9.096, 7.569, 16.851], [5.417, 10.15, 14.031], [0.223, 2.184, 13.287], [9.436, 9.387, 15.4], [1.091, 5.856, 14.742], [1.914, 5.507, 19.123], [5.666, 0.684, 16.317], [5.943, 4.245, 16.515], [8.471, 0.498, 19.058], [4.43, 2.759, 15.873], [7.995, 4.095, 17.846], [2.508, 3.486, 17.214], [5.205, 6.354, 16.001], [6.861, 9.041, 15.606], [8.328, 10.272, 12.444]]}, "structure_after_r2SCAN": {"cell_angstrom": [10.5, 10.5, 30.0], "elements": "O O Si O O O O O O O Si O O O Si Si O O Si Si O O Si Si O O Si O Si Si O Si Si Si Si Si O Si Si O Si O Si O O O O O Si O O O O O O Si O O O O O O O Si O O Si O O O O O O Hf Hf Hf O O O Hf O O O O O Hf O O O Hf Hf Hf O O O Hf O O O O O Hf O O O O O O O Hf O O O O Hf O Hf O O Hf Hf O O O Hf O O O O O Hf O Hf Hf Hf Hf O Hf O O O Hf O Hf Pr O O O O O O Pr Zr Pr O O O O Zr Pr Pr O Pr O O", "tags": "101000101101001011110110100000111000111111111010111100001000001000010111221122212111221111121222212112122121221211111212211122222221111211122221111111111111111111111", "positions_angstrom": [[8.38, 8.796, 10.295], [10.096, 2.97, 6.389], [1.114, 9.784, 11.59], [10.276, 7.886, 8.512], [8.275, 9.634, 7.869], [0.673, 5.413, 7.631], [8.201, 4.532, 10.771], [6.567, 9.819, 5.724], [1.133, 6.287, 10.081], [0.892, 0.673, 12.355], [7.968, 6.648, 6.738], [5.914, 6.538, 13.801], [10.433, 0.871, 7.934], [6.603, 4.826, 8.73], [6.333, 7.238, 12.472], [10.237, 1.318, 6.379], [9.563, 2.469, 18.109], [3.299, 5.291, 14.659], [7.874, 1.432, 11.879], [2.276, 5.512, 10.942], [8.426, 7.992, 5.882], [3.715, 2.181, 11.388], [5.148, 2.692, 12.017], [3.906, 7.888, 8.288], [3.457, 6.6, 11.231], [9.047, 0.356, 5.754], [1.273, 0.52, 8.764], [5.052, 3.951, 6.908], [8.095, 9.594, 6.256], [8.754, 8.41, 8.821], [5.671, 3.966, 11.187], [3.788, 8.165, 11.24], [3.121, 2.71, 9.966], [2.573, 0.771, 6.225], [4.541, 2.48, 7.359], [5.128, 10.182, 6.389], [2.592, 9.099, 11.849], [1.838, 5.126, 14.0], [8.763, 8.924, 11.824], [7.827, 7.95, 12.705], [6.702, 4.964, 10.385], [5.142, 8.445, 12.15], [6.101, 10.555, 16.459], [2.804, 4.287, 10.022], [1.257, 3.568, 14.378], [2.347, 10.496, 7.66], [8.551, 2.273, 13.055], [4.578, 6.407, 8.139], [9.242, 3.359, 10.336], [-0.039, 3.293, 11.366], [6.43, 6.43, 11.044], [8.438, 1.907, 10.435], [7.896, 7.128, 8.307], [5.435, 1.147, 7.071], [3.135, 2.264, 6.563], [9.962, 4.317, 7.351], [6.236, 1.435, 11.826], [4.354, 2.448, 8.966], [2.32, 7.533, 8.049], [6.473, 6.124, 6.381], [8.878, 5.3, 6.628], [1.109, 0.936, 5.544], [4.099, 8.603, 9.723], [0.96, 6.769, 8.524], [9.624, 3.639, 8.798], [4.681, 8.892, 7.274], [5.628, 5.337, 7.532], [1.844, 1.866, 9.476], [3.78, 10.468, 5.465], [10.361, 8.8, 12.041], [3.522, 10.027, 18.622], [0.996, 9.972, 9.965], [5.087, 6.411, 22.082], [6.342, 2.909, 23.663], [-0.181, 2.77, 20.004], [5.406, 2.988, 19.912], [7.81, 6.413, 22.268], [5.088, 2.909, 22.081], [5.05, 1.16, 24.038], [7.832, 8.139, 18.385], [5.048, 8.166, 24.037], [6.365, 6.797, 17.934], [2.796, 10.345, 14.537], [0.303, 9.121, 15.372], [-0.205, 4.661, 24.029], [8.926, 8.161, 22.556], [7.549, 0.836, 16.456], [6.407, 8.28, 20.006], [9.079, 8.137, 20.384], [2.636, 1.401, 18.877], [-0.074, 9.782, 19.88], [6.344, 9.908, 23.663], [6.411, 1.045, 20.086], [2.562, 2.912, 22.277], [5.09, 9.906, 22.08], [8.925, 4.661, 22.555], [-0.204, 1.16, 24.03], [3.892, 8.151, 20.396], [7.812, 9.91, 22.269], [6.695, 2.762, 18.323], [6.193, 9.918, 17.978], [3.674, 8.164, 22.567], [9.063, 1.178, 20.409], [7.492, 8.159, 24.086], [2.237, 4.661, 24.089], [3.873, 6.45, 18.39], [5.049, 4.663, 24.038], [3.906, 4.691, 20.398], [7.489, 4.661, 24.082], [1.087, 9.91, 23.663], [0.982, 9.35, 18.133], [-0.205, 8.161, 24.03], [9.077, 6.531, 18.407], [9.51, 4.618, 20.368], [2.759, 4.726, 18.618], [2.733, 8.121, 16.649], [0.318, 3.006, 16.412], [-0.162, 6.405, 22.073], [1.885, 4.954, 12.372], [1.088, 6.409, 23.662], [6.344, 6.411, 23.663], [8.916, 9.903, 18.502], [1.605, 3.325, 19.447], [1.061, 0.967, 20.002], [8.925, 1.162, 22.557], [2.56, 9.914, 22.277], [2.236, 1.162, 24.092], [2.56, 6.413, 22.276], [-0.165, 2.909, 22.075], [7.491, 1.16, 24.084], [3.676, 1.162, 22.568], [3.99, 2.962, 18.371], [5.344, 6.488, 19.851], [2.537, 8.113, 18.789], [5.162, 9.922, 19.935], [3.676, 4.663, 22.566], [1.134, 8.144, 20.304], [1.864, 9.909, 16.174], [3.946, 1.274, 20.456], [-0.163, 9.906, 22.075], [7.808, 2.91, 22.269], [1.089, 2.91, 23.661], [2.234, 8.161, 24.09], [-0.202, 6.51, 19.996], [0.054, 6.891, 16.386], [1.831, 1.382, 16.994], [-0.296, 1.592, 15.074], [4.88, 2.603, 13.59], [9.645, 4.572, 16.325], [6.418, 4.793, 19.856], [8.438, 8.146, 16.431], [4.706, 10.611, 13.714], [0.114, 2.324, 13.168], [8.772, 9.962, 15.032], [0.793, 6.237, 14.388], [1.299, 6.226, 18.632], [4.875, 1.002, 16.069], [5.566, 4.706, 16.336], [7.858, 1.155, 18.605], [4.028, 3.212, 15.754], [7.566, 4.729, 17.549], [2.014, 4.132, 16.858], [4.84, 6.802, 15.852], [6.135, 9.456, 15.237], [8.27, 10.392, 12.337]]}, "notes_on_the_results": {"known_limit": "Where our DFT code holds a lanthanide's 4f shell in the core, it uses pslibrary's PAW files with an added f projector. That projector was set by agreement with VASP, so a repeat in VASP isn't wholly independent. "}, "run_times": ["melt and quench of 2 cells with the learned potential PET-MAD, 64 runs (165 atoms): 2,134 to 5,197 s each on 4 vCPUs (AMD EPYC, Intel Xeon).", "r²SCAN relaxation in our DFT code, 128 runs (165 atoms): 143 to 984 s each on 16 vCPUs (AMD EPYC, Intel Xeon).", "HSE06 single point in our DFT code, 4 runs (165 atoms): 661 to 1,002 s each on 16 vCPUs (AMD EPYC, Intel Xeon)."]}